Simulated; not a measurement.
{"step": "HfCp(NH)Cl* → Hf(NH)Cl* + (Cp)*", "abbreviations": {"Cp": "cyclopentadienyl, C5H5"}, "face": "HfN(100)", "about": "Part of a network of reactions for the thermal atomic layer deposition of HfN on itself. The slab was cut from the crystal at rev-vdW-DF2's lattice (a = 4.529 Å), and is 6.9 Å thick, with its lowest 50% of atoms held and Hf and N outermost. In rev-vdW-DF2 it had the lowest surface energy of 6 endings with the film's own formula, of 6 low-index faces that aren't polar, each in its smallest cell. In rev-vdW-DF2's tests of this slab with Cl, CO and an adatom, a finer k-mesh than the energies' moved an energy of adsorption by up to 0.02 eV (1.1%), a wider cell (where the site was the same) by 0.01 eV (0.6%), and more held layers by 0.07 eV (3.0%), where the percentages are of those energies' mean size. Its low work function can bring the program's warning of density in the vacuum, but 7.5 Å more vacuum moved the energies of NH₃, NH₂ and Br by at most 0.001 eV (0.1% of their binding). Vibrations are taken on a rigid slab, so by the reduced mass the stretch of a bond to one of its N, other than H's, can be a quarter or more too low.", "method": "Plane-wave PAW DFT in our DFT code. rev-vdW-DF2 made the structures and vibrations, from starts that learned potentials proposed, and r²SCAN+rVV10, optB88-vdW and RPBE are single points on those structures. optB88-vdW is close kin to rev-vdW-DF2, so their agreement shows little, and RPBE has no dispersion, so it binds large fragments too weakly. A star marks what is adsorbed. Each fragment is alone in its cell on a clean face, where a film that grows is crowded and rough. Energies are electronic, with no zero-point energy unless they say so. The slab is Hf40N40, with its lowest 40 atoms held, in a cell of 1.03 nm² by 25 Å, with a dipole correction. Its k-mesh is 2×2 shifted for structures and 3×3 for energies, which are extrapolated from a Gaussian smearing of 0.2 eV. Each energy had a search for lower electronic states. rev-vdW-DF2's also tested for a magnet, and the other methods have spin only where it found one. Wavenumbers are with the slab held still, so by the reduced mass the stretch of a bond to one of its atoms is too low, by up to about half where that atom is much the lighter. Reactants and products are each at their lowest found, and apart, from runs that aren't among those timed here. Atoms count as bonded within 1.22 times the sum of their covalent radii plus 0.1 Å, and hollows of different stacking aren't told apart.", "search": "The learned potential PET-MAD began 32 scans, and refined the lowest, which it also tried at 24 other places. Another learned potential climbed from 32 copies of the lowest tops. DFT tried 1 of the lowest paths, and a lower one may exist. Moves between sites and conformers are taken to be faster than the step. One calculator jumped between all these structures, which is the likely cause of any warning on its trajectory's energy.", "known_errors": ["Against 15 barriers of small molecules on Ru, Rh, Ir and NiAl, derived from measurements (three are those of functionals that match molecular beams, one of them RPBE), the mean absolute error was 0.41 eV (46% of the mean size) in rev-vdW-DF2, 0.50 (55%) in r²SCAN+rVV10, 0.35 (39%) in optB88-vdW and 0.16 (18%) in RPBE. On average rev-vdW-DF2 put the 7 from the gas 0.56 eV (77%) too low, the 5 splittings on the surface 0.29 eV (31%) too low and the 3 recombinations 0.28 eV (22%) too high. In rev-vdW-DF2, 29 differences between them of over 0.2 eV (0.87 on average) were 58% off, and 86% had the right sign. So rev-vdW-DF2 missed our pass mark (0.2 eV and 25%, with differences under 50% off and 85% right in sign). RPBE met it. Trends between faces are barely tested. No measured case had a halogen, a precursor or a large ligand, or was on Mo or a silicide.", "In all 26 whole reactions that were checked against tabulated enthalpies (of metal halides, carbonyls and RuO₄), all four methods put the way from the gaseous precursor to the film too far uphill, by a mean 1.6 to 1.9 eV a molecule (47% to 57% of the mean size). Their spread doesn't show this error, and how it's shared among the steps is unknown.", "A random 162 steps were searched again on PET-MAD alone, about three times as hard and from another seed. In rev-vdW-DF2 its top was over 0.1 eV lower (about 14% of a typical barrier) in 24, and that much higher in 11. Only 10 of the lower ones were converged saddles that lead to the products, and those were at most 0.5 eV lower.", "As a test of the program alone, VASP made r²SCAN+rVV10 single points on the same structures for 1099 steps of smaller fragments without spin. Its barriers differed from our DFT code's by a mean 0.004 eV (0.6% of their mean size), and by at most 0.03."], "outcome": "The top is a saddle that was converged on DFT's forces, with a negative curvature along its mode. DFT relaxations from its two sides gave the structures before and after it. Those could stop at 0.05 eV/Å, so either may be a shelf and no true minimum. It's the highest point of a path of several stages, not all of which DFT followed.", "top_above_the_reactants_eV": {"rev-vdW-DF2": 1.47, "r²SCAN+rVV10": 1.46, "optB88-vdW": 1.35, "RPBE": 1.56, "range": "0.21 eV, 14% of their mean size (0.12 eV without RPBE)"}, "reaction_energy_eV": {"rev-vdW-DF2": 0.47, "r²SCAN+rVV10": 0.37, "optB88-vdW": 0.36, "RPBE": 0.64, "range": "0.28 eV, 61% of their mean size (0.11 eV without RPBE)", "signs": "agree"}, "rates": {"about": "By transition-state theory, at kT/h over the highest in free energy of the top and the two sides, with no tunnelling, diffusion or count of equivalent paths. Where two fragments meet, a constant is per site, and is to be multiplied by both coverages. The adsorbate's atoms vibrate harmonically on a rigid slab, with imaginary modes and those under 50 cm⁻¹ raised to that, which understates the entropy of what is loosely bound.", "°C": [200, 300, 400], "forward": {"rev-vdW-DF2_zero_point_change_to_the_top_eV": -0.07, "rev-vdW-DF2_prefactor_over_the_top_at_300_°C_per_s": "9.9e+12", "log10_rate_constant_per_s": {"rev-vdW-DF2": [-2.0, 0.7, 2.5], "r²SCAN+rVV10": [-1.9, 0.8, 2.6], "optB88-vdW": [-0.8, 1.7, 3.4], "RPBE": [-3.0, -0.2, 1.8], "range": [2.2, 1.9, 1.6], "range_without_RPBE": [1.2, 1.0, 0.9]}}, "backward": {"rev-vdW-DF2_zero_point_change_to_the_top_eV": -0.01, "rev-vdW-DF2_prefactor_over_the_top_at_300_°C_per_s": "1.9e+12", "log10_rate_constant_per_s": {"rev-vdW-DF2": [1.8, 3.6, 4.9], "r²SCAN+rVV10": [0.8, 2.8, 4.2], "optB88-vdW": [1.8, 3.6, 4.9], "RPBE": [2.5, 4.2, 5.4], "range": [1.7, 1.4, 1.2], "range_without_RPBE": [1.0, 0.8, 0.7]}}}, "in_rev-vdW-DF2": {"apart": {"HfCp(NH)Cl*": "Hf to 4 Hf and 1 N; Cl to 1 Hf; N to 1 Hf", "Hf(NH)Cl*": "Hf to 4 Hf and 1 N; Cl to 1 Hf; N to 1 Hf", "(Cp)*": "C to 1 Hf (×2)"}, "along_the_path": {"before": {"eV_against_the_top_on_the_structures_mesh": -0.27, "parting_Hf1–C6_Å": 2.28, "bonded": "Hf to 4 Hf and 1 N; C to 2 Hf; C to 1 Hf; Cl to 1 Hf; N to 1 Hf"}, "top": {"eV_against_the_top_on_the_structures_mesh": 0.0, "parting_Hf1–C6_Å": 2.87, "bonded": "Hf to 4 Hf and 1 N; C to 1 Hf; Cl to 1 Hf; N to 1 Hf"}, "after": {"eV_against_the_top_on_the_structures_mesh": -0.07, "parting_Hf1–C6_Å": 3.4, "bonded": "Hf to 4 Hf and 1 N; C to 1 Hf; Cl to 1 Hf; N to 1 Hf"}}, "at_the_top": {"bonds_to_the_slab_Å": {"Hf1–N(s)": [2.06], "Hf1–Hf(s)": [3.01, 3.15, 3.17, 3.2], "C2–Hf(s)": [2.58], "Cl12–Hf(s)": [2.7], "N13–Hf(s)": [2.1]}, "own_bonds_Å": {"C2–C4": 1.44, "C4–C6": 1.42, "C6–C8": 1.42, "C2–C10": 1.43, "C8–C10": 1.4, "Hf1–Cl12": 2.55, "Hf1–N13": 1.98}, "bader_charge_e": -0.98, "bader_charges_e": {"Hf1": 1.49, "C2": -0.25, "C4": -0.16, "C6": -0.14, "C8": -0.03, "C10": -0.07, "Cl12": -0.75, "N13": -1.44}, "work_function_eV": {"clean": 2.87, "with_it": 3.6}, "d_band_centre_of_the_bonded_atoms_when_clean_eV": 1.44, "largest_move_of_a_slab_atom_Å": 0.21, "wavenumbers_cm-1": "51i 45 75 79 87 89 104 149 163 168 185 208 260 418 446 581 588 596 638 659 698 733 760 815 845 868 967 988 1024 1054 1111 1216 1316 1346 1406 1422 2978 3016 3079 3104 3124 3443", "structure_Å": "Hf1 0.00 0.00 2.06; C2 3.08 -3.22 2.43; H3 4.06 -3.67 2.21; C4 2.92 -1.80 2.66; H5 3.68 -1.04 2.47; C6 1.83 -1.64 3.55; H7 1.59 -0.70 4.07; C8 1.30 -2.92 3.85; H9 0.44 -3.12 4.48; C10 2.07 -3.88 3.19; H11 1.93 -4.96 3.25; Cl12 1.24 2.14 2.67; N13 -1.02 -1.69 2.14; H14 -1.30 -2.39 2.82; Hf(s) 1.08 2.17 -0.03; Hf(s) 2.15 -0.99 -0.02; Hf(s) -2.06 1.17 -0.04; Hf(s) -1.02 -2.01 0.06; N(s) 0.03 0.08 0.01; Hf(s) 3.07 -3.96 -0.04"}}, "run_times": ["a search for a fragment's poses with the learned potential PET-MAD (94 atoms): 802 s on 16 vCPUs (Intel Xeon).", "a search for a step's saddles with the learned potential PET-MAD (94 atoms): 1,779 s on 16 vCPUs (AMD EPYC).", "rev-vdW-DF2 search for a saddle and its ends in our DFT code, with the learned potential PET-MAD choosing the steps, 2 runs (94 atoms): 1,603 to 3,463 s each on 16 vCPUs (AMD EPYC, Intel Xeon).", "rev-vdW-DF2 relaxation of a slab in our DFT code (80 atoms): 41 s on 16 vCPUs (AMD EPYC).", "rev-vdW-DF2 single point on a slab in our DFT code, with a search for lower electronic states, 3 runs (80 to 94 atoms): 50 to 1,041 s each on 16 vCPUs (AMD EPYC, Intel Xeon).", "r²SCAN+rVV10 single point on a slab in our DFT code, with a search for lower electronic states, 2 runs (80 to 94 atoms): 185 to 286 s each on 16 vCPUs (AMD EPYC, Intel Xeon).", "optB88-vdW single point on a slab in our DFT code, with a search for lower electronic states, 2 runs (80 to 94 atoms): 68 to 217 s each on 16 vCPUs (AMD EPYC, Intel Xeon).", "RPBE single point on a slab in our DFT code, with a search for lower electronic states, 2 runs (80 to 94 atoms): 60 to 67 s each on 16 vCPUs (AMD EPYC).", "searches for saddles and their ends with a learned potential, and not DFT (94 atoms): 37 s on one shared H100.", "rev-vdW-DF2 force constants of an adsorbate by finite differences in our DFT code, 3 runs (94 atoms): 636 to 1,939 s each on 16 vCPUs (AMD EPYC, Intel Xeon)."]}